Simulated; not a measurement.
{"material": "amorphous Si₃₈B₃₇H₂₅ at 2.259 g/cm³", "nominal_atomic_percent": {"B": 37.0, "H": 25.0, "Si": 38.0}, "how_its_cells_were_made": "Learned potentials (NEPs) cooled 6 melts of about 120 atoms (starting temperature 2100 to 2300 K) at 4.7 to 19 K/ps, at the stated density. Of several coolings of each, the amorphous one of lowest energy was annealed by the learned potential PET-MAD. The amorphous ones were 6 from NEP89. VASP, in r²SCAN+rVV10 without spin, then relaxed each glass's atoms at 0 K. Springs hindered gas molecules from forming while it was hot. The density is an input. So fast a quench leaves far more dangling bonds than a real film has, and the composition may really crystallise or unmix.", "cell": "Number 4 of 6. One cell's values scatter about the glass's.", "atoms_in_the_cell": {"B": 46, "H": 30, "Si": 47}, "structure": {"method": "A learned potential's quench, last relaxed in r²SCAN+rVV10 by our DFT code.", "cubic_cell_side_angstrom": 11.074, "positions_angstrom": {"B": [[6.12, 3.92, 9.05], [3.43, 4.88, 9.03], [1.32, 8.64, 5.14], [2.0, 8.73, 0.92], [9.61, 4.51, 4.26], [1.18, 4.2, 3.23], [4.14, 8.84, 6.03], [10.73, 5.02, 5.53], [3.79, 4.65, 7.31], [10.56, 3.97, 2.89], [1.82, 10.32, 5.3], [2.71, 9.46, 8.43], [2.7, 7.68, 6.11], [0.39, 2.55, 3.32], [3.51, 3.32, 9.85], [2.94, 3.38, 8.18], [9.92, 3.44, 5.62], [2.94, 9.08, 4.82], [1.31, 4.84, 4.96], [11.05, 2.2, 5.08], [5.04, 5.25, 8.5], [3.97, 9.98, 7.36], [4.01, 2.1, 8.64], [5.61, 2.56, 8.13], [8.94, 1.83, 0.52], [5.13, 5.42, 0.55], [7.52, 1.09, 1.13], [3.77, 8.27, 7.6], [9.87, 2.81, 3.99], [5.13, 2.75, 9.82], [3.45, 10.43, 5.81], [4.87, 4.47, 10.13], [0.03, 5.34, 3.86], [0.92, 7.94, 6.69], [2.14, 10.59, 7.09], [1.1, 9.23, 7.86], [5.54, 5.66, 2.35], [2.14, 7.82, 7.98], [7.73, 2.82, 1.33], [4.24, 2.93, 7.06], [6.73, 6.65, 6.08], [5.53, 4.12, 7.31], [0.6, 9.66, 6.32], [4.24, 4.61, 1.95], [0.53, 3.59, 6.0], [6.45, 5.72, 7.45]], "H": [[2.19, 0.33, 2.24], [10.58, 10.11, 6.13], [4.9, 10.57, 7.83], [7.35, 3.68, 5.25], [0.03, 6.4, 3.37], [6.4, 1.7, 7.61], [8.55, 5.0, 4.04], [6.21, 0.86, 5.63], [7.25, 4.07, 9.33], [7.49, 5.46, 7.99], [6.57, 5.1, 2.69], [9.13, 3.19, 6.49], [0.63, 1.72, 2.51], [8.61, 1.22, 5.69], [3.65, 0.98, 8.75], [1.9, 0.62, 7.45], [11.01, 1.15, 5.62], [5.56, 2.14, 10.74], [1.31, 9.49, 1.53], [10.3, 0.33, 4.22], [6.93, 3.42, 0.66], [0.4, 7.82, 2.39], [9.05, 2.09, 3.56], [4.6, 3.47, 1.83], [5.06, 10.93, 3.66], [1.74, 8.92, 10.75], [4.03, 0.3, 5.41], [3.26, 8.99, 3.69], [0.32, 9.18, 8.84], [1.47, 0.06, 4.51]], "Si": [[7.48, 0.76, 4.86], [7.95, 10.71, 2.6], [6.88, 1.97, 2.9], [7.33, 0.77, 8.68], [8.11, 9.85, 7.48], [10.16, 10.31, 8.56], [9.08, 7.9, 4.2], [4.75, 1.29, 3.36], [7.62, 9.49, 5.15], [4.47, 4.8, 4.12], [9.74, 9.67, 10.82], [3.26, 1.22, 1.68], [4.05, 2.62, 5.07], [9.59, 3.71, 1.18], [2.6, 10.25, 10.25], [3.96, 8.67, 1.34], [1.12, 1.0, 10.63], [8.72, 6.96, 2.09], [10.43, 0.51, 0.93], [6.44, 0.29, 10.75], [4.42, 7.11, 10.79], [8.63, 6.88, 6.16], [7.31, 8.11, 8.85], [5.19, 7.3, 8.6], [9.01, 2.15, 9.59], [2.33, 2.85, 0.29], [2.99, 5.73, 5.68], [0.08, 8.59, 3.6], [8.48, 6.48, 10.02], [2.24, 4.77, 1.67], [1.38, 6.81, 0.57], [10.17, 7.41, 0.31], [7.1, 8.64, 1.88], [4.42, 10.72, 0.45], [7.08, 5.95, 0.75], [0.27, 5.11, 8.84], [10.68, 6.43, 7.0], [10.99, 1.39, 8.72], [5.75, 8.11, 5.15], [1.04, 3.2, 7.82], [9.54, 4.42, 10.03], [7.45, 9.32, 10.78], [1.84, 2.89, 4.66], [6.36, 4.76, 5.51], [2.15, 6.39, 9.43], [5.3, 7.6, 2.91], [10.27, 10.62, 2.98]]}}, "density": {"method": "It's an input.", "g_per_cm3": 2.26}, "pressure": {"method": "The static pressure at that density, in r²SCAN+rVV10 by our DFT code.", "known_error": "It was within 1.5 GPa of VASP's in 19 films. It depends on the quench, and isn't a prediction of a deposited film's stress.", "gpa": 6.3}, "thermal_conductivity": {"method": "Calculated by the harmonic theory of Allen and Feldman, in r²SCAN+rVV10 without spin, by our plane-wave PAW DFT code. That relaxed the cell's atoms again at its volume, to 0.003 eV/Å, and found its force constants by perturbation theory, at 500 eV and the k-point (¼, ¼, ¼). They were interpolated to 4×4×4 wavevectors, with the long-ranged forces of the Born charges. A mode's diffusivity sums its couplings to the others by the heat flux, and we gave that sum's delta function a Gaussian's standard deviation of 1.6 meV, which is four spacings of the lower half of the modes. The modes have Bose–Einstein statistics, and the structure is frozen at every temperature. Anharmonicity, the long free paths of sound waves, any electrons' heat and a film's interfaces are left out.", "known_error": "It failed its check, and can read far too low. For 17 films of silicon nitride, silicon and carbon at room temperature, it gave a median 0.7 of the measured value, and 0.4 to 1.0 for eight in ten. It told them apart no better than one constant does. Hydrogenated silicon came out at a third of the measured value, and a bulk diamond-like carbon at under a tenth. Three carbon films read 0.8 to 1.5 at room temperature, and 0.4 to 0.9 at 100 K.", "cautions": ["Some of these results are doubtful; see the notes after them."], "at_300_k_w_per_m_k": 0.563, "along_x_y_and_z_at_300_k_w_per_m_k": [0.582, 0.51, 0.599], "by_temperature_w_per_m_k": {"100 K": 0.312, "150 K": 0.42, "200 K": 0.488, "250 K": 0.533, "300 K": 0.563, "400 K": 0.601, "500 K": 0.622, "600 K": 0.634}, "notes_on_the_results": {"cautions": ["In this cell, halving or doubling the Gaussian changes the value at 100 K by 15%."]}}, "dielectric_response": {"method": "Perturbation theory in r²SCAN+rVV10 by our DFT code, on a shifted 2×2×2 mesh, with the ions' part from the harmonic modes at Γ. One soft mode can dominate that part in a cell.", "known_error": "These weren't checked against measurements, and defect levels in a quenched cell's gap can inflate them. In 16 cells the electronic constant was a median 7% above that of a method in VASP, and the static one 11%.", "electronic_dielectric_constant": 14.3, "static_dielectric_constant": 18.0, "mean_born_charges_e": {"B": -0.42, "H": -0.47, "Si": 0.71}}, "run_times": ["r²SCAN+rVV10 relaxation, perturbation theory with a field and Allen–Feldman sums in our DFT code (123 atoms): 710 s on 16 vCPUs (AMD EPYC)."]}